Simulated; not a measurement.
{"formula": "NaLiZnF4", "space_group": "Cmcm", "property": "effective masses", "method": {"name": "r²SCAN without spin–orbit coupling or phonons, as the bare bands' conductivity masses, averaged over each edge's carriers at 300 K", "program": "The DFT code and BoltzTraP2 26.3.1", "known_error": "We have no test on bands as narrow as its holes', whose masses depend strongly on the functional, and whose real carriers often hop as small polarons, while in our tests the electrons' masses of 12 semiconductors were 8% off HSE06's."}, "notes": ["A carrier's mass is the harmonic mean over directions.", "The distance to the next band is the least at one k-point, among the states within 0.1 eV of the edge.", "The remaining notes are on the crystal's structure and ground state.", "The gap of a halide in r²SCAN is typically 25 to 35% too narrow, by our tests."], "structure": {"cell": {"a": 5.956, "b": 9.181, "c": 6.37}, "sites": [["Na", "4a", 0, 0, 0], ["Li", "4c", 0, 0.3503, 0.25], ["Zn", "4c", 0, 0.6499, 0.25], ["F", "8f", 0, 0.2466, 0.0046], ["F", "8g", 0.2265, 0.4974, 0.25]], "relaxed_in": "r²SCAN", "starting_structure": "a calculated one from the Alexandria database"}, "values": {"electron_mass_mₑ": 0.64, "electron_masses_by_direction_mₑ": {"along c": 0.62, "along b": 0.65, "along a": 0.67}, "electron_density_of_states_mass_mₑ": 0.64, "effective_density_of_conduction_states_at_300_K_per_cm3": 1.3e+19, "conduction_bottom_at": "Γ", "distance_to_the_next_conduction_band_eV": 2.6, "hole_mass_mₑ": 11, "hole_masses_by_direction_mₑ": {"along a": 4.9, "along b": 26, "along c": 31}, "hole_density_of_states_mass_mₑ": 20, "effective_density_of_valence_states_at_300_K_per_cm3": 2.3e+21, "valence_top_at": "Γ", "distance_to_the_next_valence_band_eV": 0.0}, "ground_state": {"method": "r²SCAN", "program": "dft", "energy_above_hull_meV_per_atom": 80, "magnetic_order": "none"}, "run_times": {"this_property": ["r²SCAN single point with band energies, 2 runs (14 atoms, 60 k-points): 7 s (bands at 1 k-point) and 13 s (bands at 60 k-points) on 4 vCPUs (Intel Xeon).", "r²SCAN single point with band energies, 4 runs (14 atoms, 60 k-points): from 4 s (bands at 100 k-points) to 13 s (bands at 320 k-points) on 16 vCPUs, summing to 38 s.", "BoltzTraP2, band interpolation and Boltzmann transport (14 atoms, 9 bands, 363 irreducible k-points): 7 s on 4 vCPUs (AMD EPYC).", "Together these used 12 vCPU-minutes."]}}